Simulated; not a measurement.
{"formula": "RaRhF6", "space_group": "R-3m", "property": "relaxed structure and formation energy", "method": {"name": "r²SCAN", "program": "dft", "known_error": "On oxides and halides in our tests, it missed measured formation enthalpies by 0.07 eV per atom and volumes by 1% on average."}, "notes": ["A learned potential took the relaxation's first steps, and DFT finished it. No distortion of lower symmetry was looked for, except any that an order of spins or orbitals brings, so the crystal may be unstable against one.", "The values with spin–orbit coupling rest on a further run, with no atom moved and the spins started along c. All the others leave it out.", "The hull is built from a list of measured and predicted phases of these elements, in the same method. Most of those were relaxed by a learned potential and then loosely by DFT, which in a few left the potential's cell as it was.", "In our tests the cohesive energies of 22 transition metals missed by 0.4 eV per atom on average, and a compound carries its elements' errors in proportion.", "The formation energy is relative to bcc Ra, fcc Rh and F₂ molecules.", "Nearly all the compounds of Ra from which the hull is built are copies of like elements' compounds, so a missing competing phase is likelier than usual.", "Radium has no stable isotope, so this crystal is radioactive.", "The magnetic orders were compared without spin–orbit coupling, which is strong on Rh, and can change which is lowest.", "r²SCAN can choose the wrong magnetic order, or give one to a crystal that really has none."], "caution": "Some of these results are doubtful; see the notes after them.", "values": {"formation_energy_eV_per_atom": -2.736, "energy_above_hull_meV_per_atom": 0, "cohesive_energy_eV_per_atom": 4.26, "band_gap_eV": 0.42, "gap_is_direct": true, "least_direct_gap_eV": 0.42, "density_g_per_cm3": 5.99, "volume_Å3_per_atom": 15.34, "magnetic_order": "ferromagnetic", "kind_of_order_is_decided_in_this_method": false, "net_moment_μB_per_formula_unit": 1.0, "formation_energy_with_spin_orbit_eV_per_atom": -2.737, "band_gap_with_spin_orbit_eV": 0.41, "dimensions_of_bonding": 3, "is_polar": false, "nearest_neighbours_Å": {"Rh–F": 1.92, "Ra–F": 2.86}, "neighbours": {"Ra": "12 F (6 at 2.86 and 6 at 2.94 Å)", "Rh": "6 F at 1.92 Å [RhF₆ octahedron]", "F": "1 Rh at 1.92 Å and 2 Ra at 2.86 and 2.94 Å"}, "shortest_distances_of_other_pairs_Å": {"Ra–Rh": 3.68}, "lowest_mixture_of_other_formulas": [{"formula": "RhF4", "space_group": "Fdd2", "share_of_atoms": 0.625, "formation_energy_eV_per_atom": -1.646, "structure_is_by_analogy": true}, {"formula": "RaF2", "space_group": "Fm-3m", "share_of_atoms": 0.375, "formation_energy_eV_per_atom": -4.072}], "energy_above_that_mixture_meV_per_atom": -181}, "structure": {"cell": {"a": 7.602, "c": 7.353}, "sites": [["Ra", "3a", 0, 0, 0], ["Rh", "3b", 0, 0, 0.5], ["F", "18h", 0.1159, 0.8841, 0.6581]], "relaxed_in": "r²SCAN", "before_relaxation": {"source": "a guess, made by putting other elements into another crystal's structure, with its cell estimated from like compounds, by learned potentials and a fit to DFT's volumes", "space_group": "R-3m", "cell": {"a": 7.516, "c": 7.183}, "sites": [["Ra", "3a", 0, 0, 0], ["Rh", "3b", 0, 0, 0.5], ["F", "18h", 0.1187, 0.8813, 0.6675]]}}, "notes_on_the_results": {"notes": ["Through its 12 F, Ra shares faces with 2 Rh, edges with 6 Ra, and corners with 6 Rh. Through its 6 F, Rh shares faces with 2 Ra, and corners with 6 Ra.", "Another structure of this formula, one built by analogy with a form of BaIrF₆, in space group R-3, lies 3 meV per atom below the crystal, which counts as a tie, and its volume is about 3% smaller.", "The relaxed crystal is itself among the listed phases, one built by analogy with a form of BaRhF₆.", "The magnetic order is undecided, since the lowest states are too close to rank with confidence.", "A distortion to a lower symmetry strains the crystal by up to 2.2% and shifts atoms by up to 0.02 Å, which is averaged out in the structure that is given. Before that averaging, Rh has 6 F (4 at 1.90 and 2 at 1.95 Å).", "The band gap is direct, at the zone-boundary point k = (0.5, 0.5, 0). Both edges of the gap belong to the minority spin. Here k is in the reciprocal axes of the conventional cell.", "Without a U, the gap in r²SCAN of a compound with moments on an open d shell can be several times too narrow."]}, "run_times": {"relaxation_and_ground_state": ["The learned potential PET-MAD, first guess at the structure, which DFT may not use (8 atoms): 17 s on 4 vCPUs (AMD EPYC).", "r²SCAN single point, 12 runs: from 15 s (8 atoms, 250 k-points, light settings) to 56 s (8 atoms, 160 k-points, spin-polarised, light settings) on 4 vCPUs (Intel Xeon), summing to 7.8 min.", "r²SCAN single point, 11 runs (spin-polarised): from 8 s (16 atoms, 80 k-points, light settings) to 26 s (16 atoms, 180 k-points) on 16 vCPUs, summing to 3.0 min.", "r²SCAN relaxation, 3 runs (spin-polarised): from 29 s (8 atoms, 325 k-points, 8 steps) to 2.0 min (16 atoms, 75 k-points, 10 steps) on 16 vCPUs (AMD EPYC), summing to 3.3 min.", "r²SCAN single point with band energies, 2 runs (8 atoms, 320 k-points, spin-polarised): 24 s (bands at 5 k-points) and 43 s (bands at 294 k-points) on 16 vCPUs (Intel Xeon).", "r²SCAN single point with band energies (8 atoms, 96 k-points, bands at 11 k-points, spin-polarised): 44 s on 4 vCPUs (Intel Xeon).", "r²SCAN+SOC single point with band energies (8 atoms, 96 k-points, bands at 11 k-points): 53 s on 16 vCPUs (Intel Xeon).", "Together these used 2.8 vCPU-hours."]}}